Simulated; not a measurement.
{"formula": "Ca2Au3Al4Si", "space_group": "P-4m2", "property": "optical response and colour of a metal", "method": {"name": "r²SCAN", "program": "dft", "known_error": "In our tests on 21 metals, its reflectance near 633 nm missed the measured one by 4 percentage points in the median, but by 19 to 28 in copper, TiN and AuAl₂, and in an earlier test by 38 in VN."}, "notes": ["The spectrum is that of independent particles, without local fields or spin–orbit coupling. The free electrons' damping isn't calculated, but taken as 0.1 eV. The transitions between bands are smeared by 0.1 eV, and their lifetimes, which would smooth peaks and dips, are left out.", "A reflectance is a flat surface's at normal incidence, and the colour is that of its mirror reflection in daylight. They and ε are means over polarisations. The film is free-standing and has that mean ε, and the sunlight is AM1.5G. The sphere is far smaller than the wavelength, and a value for a range is a mean over photon energy.", "r²SCAN puts the filled d bands of Au too high, so any transitions from them begin too low, in a true metal by some tenths of an eV.", "The lowest plasmon is taken as the first energy at which ε₁ rises through zero with an ε₂ under 2, or under 5 if that zero is sharp. The strongest peak of energy loss can lie far higher. Over 8 eV ε₁ often grazes zero, so the plasmon can be many eV wide, and another zero could have counted. Its energy hasn't been tested against measurement."], "values": {"unscreened_plasma_energy_of_free_electrons_eV": 5.3, "least_unscreened_plasma_energy_over_polarisations_eV": 3.77, "polarisation_of_plasmon_and_onset": "across c", "lowest_plasmon_eV": 13.38, "interband_onset_eV": null, "reflectance_percent": {"450 nm": 51, "550 nm": 54, "633 nm": 60, "650 nm": 59}, "permittivity_at_633_nm": {"ε1": -6.8, "ε2": 16}, "interband_ε2": {"0.5 eV": 74, "0.75 eV": 50, "1 eV": 33, "1.25 eV": 24, "1.5 eV": 15, "2 eV": 15, "3 eV": 12, "5 eV": 5.0}, "plasmonic_quality_−ε1/ε2_at_633_nm": 0.42, "colour_CIELAB": {"L*": 79, "a*": 4, "b*": 4, "C*": 6}, "sunlight_absorbed_by_an_opaque_piece_percent": 34, "daylight_through_a_10_nm_film_percent": 31, "width_of_hyperbolic_range_eV": 0.0, "absorption_of_a_small_sphere_in_water_um2_per_um3": {"400 to 700 nm": 20, "700 to 1350 nm": 5.3}, "mean_interband_ε2_from_800_to_2500_nm": 38}, "structure": {"cell": {"a": 4.277, "c": 10.795}, "sites": [["Ca", "2g", 0, 0.5, 0.248], ["Au", "1a", 0, 0, 0], ["Au", "2g", 0, 0.5, 0.6345], ["Al", "1c", 0.5, 0.5, 0.5], ["Al", "1d", 0, 0, 0.5], ["Al", "2g", 0, 0.5, 0.8653], ["Si", "1b", 0.5, 0.5, 0]], "relaxed_in": "r²SCAN", "starting_structure": "a calculated one from the Alexandria database"}, "ground_state": {"method": "r²SCAN", "program": "dft", "energy_above_hull_meV_per_atom": 60, "magnetic_order": "none"}, "notes_on_the_results": {"notes": ["The free electrons' plasma energy is 5.30 eV (5.9 across c and 3.8 along c). The plasmon is given for light polarised across c, where the crystal conducts best. With the transitions between bands, the lowest plasmon lies at 13.38 eV, where that polarisation's ε₁ rises through zero and ε₂, with the free electrons' part, is 0.88.", "For light polarised across c, the ε₂ of the transitions between bands is already over 1 at 0.3 eV, the lowest energy that is looked at, so no onset is given. A clear window, in which it stays under 1 just above the plasmon, is looked for only where the plasmon lies under 5 eV.", "At 633 nm, by axis, ε is −9.0 + 16i across c and −2.4 + 15i along c. Depending on the polarisation, it reflects 63% across c and 53% along c, a contrast of 11 points by the unrounded values.", "The absorption of a small sphere of it in water has no strong, clear peak between 0.5 and 5 eV, but rises to 107 μm² per μm³ by 5 eV. The sphere's plasmon needs ε₁ near −3.5 and a small ε₂."]}, "run_times": {"this_property": ["r²SCAN single point with independent-particle optics (10 atoms, 294 k-points, 147-point k-mesh for the optics, 117 bands, k·p interpolation between the k-points): 52 s on 4 vCPUs (AMD EPYC)."]}}